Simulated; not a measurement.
{"formula": "ZnTe", "space_group": "F-43m", "property": "band gap", "method": {"name": "HSE06, without phonons or spin–orbit coupling, but for the values that name the coupling", "program": "dft", "known_error": "In our tests on 150 semiconductors to which it gave 1 to 4 eV, HSE06 missed the measured gap by 0.3 eV on average, and was up to about 1 eV too narrow in ionic ones."}, "notes": ["The change that spin–orbit coupling makes to the gap is from HSE06 made self-consistent with it.", "In our tests on 16 gaps under 4 eV, HSE06 with the coupling was 0.2 eV narrower than measured on average, and it can be 1 eV narrower in an ionic crystal."], "values": {"band_gap_eV": 2.32, "gap_type": "direct", "valence_top_at": "Γ", "conduction_bottom_at": "Γ", "least_direct_gap_eV": 2.32, "band_gap_with_spin_orbit_eV": 2.01, "least_direct_gap_with_spin_orbit_eV": 2.01}, "measured": ["The measured band gap is 2.39 eV, at 2 K, taken here to be of the form with space group F-43m (quoted by Camargo-Martínez and Baquero, arXiv:1206.3780, 2012).", "A measured gap includes the effects of vibrations and of spin–orbit coupling, which usually narrow it, and an optical one is lower again by the exciton's binding. Where the gap is indirect, a value that isn't said to be direct or indirect may be the lowest direct gap.", "Measured: band gap 2.26 eV (cubic, 300 K).", "Measured: band gap 2.26 eV.", "Measured: band gap 2.26 eV (bulk).", "Measured: band gap 2.25 eV (cubic, 300 K).", "Measured: band gap 2.39 eV (2 K)."], "structure": {"cell": {"a": 6.082}, "sites": [["Zn", "4a", 0, 0, 0], ["Te", "4c", 0.25, 0.25, 0.25]], "relaxed_in": "r²SCAN+rVV10", "starting_structure": "a calculated one from the Materials Project"}, "ground_state": {"method": "r²SCAN+rVV10", "program": "dft", "energy_above_hull_meV_per_atom": 0, "band_gap_eV": 1.83, "band_gap_with_spin_orbit_eV": 1.56, "magnetic_order": "none"}, "notes_on_the_results": {"notes": ["The remaining notes are on the crystal's structure and ground state.", "The crystal's relaxation began in space group P3_1 with 6 atoms in the primitive cell, and ended within 0.03 Å of the higher symmetry of space group F-43m."]}, "run_times": {"this_property": ["HSE06 single point with band energies (2 atoms, 6×6×6 k-mesh, bands at 3 k-points): 13 s on 16 vCPUs (AMD EPYC).", "HSE06 single point (2 atoms, 4×4×4 k-mesh): 3 s on 16 vCPUs (AMD EPYC).", "HSE06+SOC single point (2 atoms, 4×4×4 k-mesh): 8 s on 16 vCPUs (AMD EPYC).", "Together these used 6.4 vCPU-minutes."]}}